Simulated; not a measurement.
{"formula": "Mn2Fe", "space_group": "I4/mmm", "property": "Bader charges", "method": {"name": "r²SCAN, with Bader's analysis of the density", "program": "our DFT code", "known_error": "In our tests on over 100 crystals, our DFT code's and VASP's mean charges of an element differed by 0.01 e in the median, and by about 0.3 e at most, in perchlorates, where our DFT code's match a calculation with all the electrons."}, "notes": ["A Bader charge is not an oxidation state: in a salt it's usually smaller, and in an alloy it also counts how the atoms share the space.", "Our own script averages the atoms' charges, and gives any maximum of the density on a bond between two like atoms of a non-metal or metalloid to those atoms.", "Electrons between the atoms, as in an electride, count as an atom's unless the density has a maximum there.", "The remaining notes are on the crystal's structure and ground state.", "r²SCAN puts the magnetic metals Cr, Fe and Co too low in energy beside many of their compounds, so one that has been made can seem unstable, most of all where that element is among its competing phases.", "r²SCAN can give a metal moments that are too large, or that the real one lacks, and can choose the wrong order.", "r²SCAN's large moments on Mn made several metals' volumes over 5% too large in our tests."], "values": {"mean_charges_e": {"Mn": 0.11, "Fe": -0.21}, "mean_basin_volumes_Å3": {"Mn": 13.5, "Fe": 13.9}}, "structure": {"cell": {"a": 2.666, "c": 11.543}, "sites": [["Mn", "4e", 0, 0, 0.3366], ["Fe", "2a", 0, 0, 0]], "relaxed_in": "r²SCAN", "starting_structure": "a calculated one from the Alexandria database"}, "ground_state": {"method": "r²SCAN", "program": "our DFT code", "energy_above_hull_meV_per_atom": 84, "magnetic_order": "antiferromagnetic"}, "notes_on_the_results": {"notes": ["The remaining notes are on the crystal's structure and ground state.", "Another structure of this formula, one from Alexandria in space group I4/mmm too but with its atoms arranged differently, lies 33 meV per atom below the crystal."]}, "run_times": {"this_property": ["Our DFT code, r²SCAN single point with Bader charges (6 atoms, 1,014 k-points, spin-polarised): 57 s on 4 vCPUs (Intel Xeon)."]}}